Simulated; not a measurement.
{"formula": "CaPt2Zn3", "space_group": "P6/mmm", "property": "relaxed structure and formation energy", "method": {"name": "r²SCAN", "program": "our DFT code", "known_error": "On alloys and other crystals with few anions or none in our tests, it missed measured formation enthalpies by 0.05 eV per atom and volumes by 1.5% on average. Its competing phases and elements may have used any of our builds. Put on one zero, their energies agreed within 0.13 meV per atom in nine of ten, but about one magnetic run in fifty ended in another state."}, "notes": ["A learned potential took the relaxation's first steps, and DFT finished it. No distortion of lower symmetry was looked for, except any that an order of spins or orbitals brings, so the crystal may be unstable against one.", "The values with spin–orbit coupling rest on a further run, with no atom moved. All the others leave it out. In our tests on six compounds, our DFT code and VASP differed by 0.01 eV per atom on average in the coupling's effect on the formation energy.", "The hull is built from a list of measured and predicted phases of these elements, in the same method. Most of those were relaxed by a learned potential and then loosely by DFT, which in a few left the potential's cell as it was.", "In our tests the cohesive energies of 22 transition metals missed by 0.4 eV per atom on average, and a compound carries its elements' errors in proportion.", "The states at the Fermi level are averaged over about 0.1 eV.", "The formation energy is relative to fcc Ca, fcc Pt and hcp Zn."], "caution": "Some of these results are doubtful; see the notes after them.", "values": {"formation_energy_eV_per_atom": -0.704, "energy_above_hull_meV_per_atom": 24, "cohesive_energy_eV_per_atom": 3.68, "band_gap_eV": 0.0, "states_at_fermi_level_per_eV_per_atom": 0.33, "unenhanced_sommerfeld_coefficient_mJ_per_K2_per_mol_of_atoms": 0.78, "density_g_per_cm3": 9.99, "volume_Å3_per_atom": 17.35, "magnetic_order": "none", "formation_energy_with_spin_orbit_eV_per_atom": -0.682, "band_gap_with_spin_orbit_eV": 0.0, "states_at_fermi_level_with_spin_orbit_per_eV_per_atom": 0.34, "dimensions_of_bonding": 3, "is_polar": false, "nearest_neighbours_Å": {"Pt–Zn": 2.59, "Ca–Pt": 3.11}, "neighbours": {"Ca": "6 Pt at 3.11 Å and 12 Zn at 3.40 Å", "Pt": "6 Zn at 2.59 Å, 3 Pt at 3.11 Å and 3 Ca at 3.11 Å", "Zn": "4 Pt at 2.59 Å, 4 Zn at 2.69 Å and 4 Ca at 3.40 Å [icosahedron]"}, "lowest_mixture_of_other_formulas": [{"formula": "CaPt2Zn4", "space_group": "P4_2/mnm", "share_of_atoms": 0.778, "formation_energy_eV_per_atom": -0.65, "structure_is_from": "Alexandria"}, {"formula": "CaPt2Zn", "space_group": "R-3m", "share_of_atoms": 0.222, "formation_energy_eV_per_atom": -0.917, "structure_is_by_analogy": true}], "energy_above_that_mixture_meV_per_atom": 5}, "structure": {"cell": {"a": 5.384, "c": 4.148}, "sites": [["Ca", "1a", 0, 0, 0], ["Pt", "2c", "1/3", "2/3", 0], ["Zn", "3g", 0.5, 0, 0.5]], "relaxed_in": "r²SCAN", "before_relaxation": {"source": "a calculated one from the Open Quantum Materials Database", "space_group": "P6/mmm", "cell": {"a": 5.425, "c": 4.196}, "sites": [["Ca", "1a", 0, 0, 0], ["Pt", "2c", "1/3", "2/3", 0], ["Zn", "3g", 0.5, 0, 0.5]]}}, "notes_on_the_results": {"notes": ["The crystal lies 24 meV per atom above another structure of this formula, one built by analogy with a form of CaNi₂Zn₃, in space group P6/mmm too but with its atoms arranged differently. That structure has a formation energy of −0.729 eV per atom and 17.6 Å³ per atom, and is listed with 18 atoms in its primitive cell. On its own mesh of k-points, that structure's gap is zero in r²SCAN.", "No lower state came from starting with parallel spins."]}, "run_times": {"relaxation_and_ground_state": ["The learned potential PET-MAD, first guess at the structure, which DFT may not use (6 atoms): 13 s on 4 vCPUs (AMD EPYC).", "Our DFT code, r²SCAN single point, 5 runs (6 atoms): from 7 s (441 k-points, spin-polarised, light settings) to 11 s (441 k-points, light settings) on 4 vCPUs (Intel Xeon), summing to 44 s.", "Our DFT code, r²SCAN relaxation, 2 runs (6 atoms, 5 steps): 11 s (441 k-points) and 17 s (972 k-points) on 4 vCPUs (Intel Xeon).", "Our DFT code, r²SCAN single point with band energies (6 atoms, 640 k-points, bands at 171 k-points): 12 s on 4 vCPUs (Intel Xeon).", "Our DFT code, r²SCAN single point with density of states (6 atoms, 252 k-points, 2,016-point k-mesh for the density of states): 10 s on 4 vCPUs (Intel Xeon).", "Our DFT code, r²SCAN+SOC single point with density of states (6 atoms, 252 k-points, 2,016-point k-mesh for the density of states): 14 s on 16 vCPUs (AMD EPYC).", "Together these used 11 vCPU-minutes."]}}